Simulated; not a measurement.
{"formula": "ZnAs2", "space_group": "P2_1/c", "property": "point defect", "of": {"defect": "Te on As's site", "site": ["As", "4e", 0.3852, 0.5759, 0.7194]}, "method": {"name": "HSE06 supercell at one k-point, with the atoms held where r²SCAN left them after a search in PBEsol, and corrected for its size", "program": "VASP 6.6.1, with our DFT code for the band gap and the permittivities, and pydefect 0.10.1 for the correction", "known_error": "Twenty donors' levels were 0.13 eV from measured ones on average, but the eight deeper than 0.1 eV were 0.3 off and the worst 1.2."}, "notes": ["Only the nearest neighbours are listed, so longer bonds may be left out."], "caution": "Some of these results are doubtful; see the notes after them.", "structure": {"cell": {"a": 9.274, "b": 7.69, "c": 8.015, "beta": 102.48}, "sites": [["Zn", "4e", 0.0817, 0.2493, 0.3946], ["Zn", "4e", 0.3888, 0.6002, 0.2232], ["As", "4e", 0.067, 0.7442, 0.8924], ["As", "4e", 0.2377, 0.5127, 0.4329], ["As", "4e", 0.2434, 0.5082, 0.9364], ["As", "4e", 0.3852, 0.5759, 0.7194]], "relaxed_in": "r²SCAN", "starting_structure": "a measured one from the Crystallography Open Database"}, "values": {"host_band_gap_eV": 0.91, "stable_charges": [1, 0, -1], "transition_levels": [{"charges": "+1/0", "above_valence_band_eV": 0.71, "below_conduction_band_eV": 0.2}, {"charges": "0/-1", "above_valence_band_eV": 0.88, "below_conduction_band_eV": 0.04}]}, "ground_state": {"method": "r²SCAN", "program": "our DFT code", "energy_above_hull_meV_per_atom": 0, "magnetic_order": "none"}, "notes_on_the_results": {"notes": ["Charges from +1 to −1 were calculated, in a supercell of 48 atoms whose images lie 10.9 Å apart. There, at one mean-value k-point, away from Γ, VASP relaxed eleven defect structures with PBEsol, and then, with r²SCAN, the best at each charge that the defect held. A relaxation stops, often at its first step in the second functional, once it is predicted to gain under 4 meV more in the first or 8 meV in the second, and that gain is counted. One that runs out of steps may have up to 50 meV left. The size correction (after Kumagai and Oba) uses a static permittivity of 11.2 to 12.5 by axis, from our DFT code's perturbation theory with r²SCAN. That functional gives this crystal a direct gap of only 0.52 eV, so the permittivity is a rough one, from a coarse k-mesh that avoids the points of high symmetry. Of three sites it is on the one that is lowest at a charge of +1, by 0.04 and 0.13 eV in PBEsol. Its other charges were started only there, and on another site its levels may differ. Of the four sites that As has, only three were calculated.", "VASP then ran HSE06 on three of the defect's structures and on the perfect cell, with the atoms held. Those are the states that were stable in r²SCAN or might become so, and the hybrid hasn't tested any other charge. The valence-band top is the perfect cell's highest level, moved by r²SCAN's step from its k-point to the true top, and the gap of 0.9 eV is HSE06's by our DFT code.", "As the Fermi level rises through the gap, the defect's charge goes from +1 to 0, then −1. (+1/0) lies 0.71 eV above the valence-band top and 0.20 eV below the conduction-band bottom. (0/−1) lies 0.88 eV above the valence-band top and 0.04 eV below the conduction-band bottom.", "Counting from the valence-band top, the study from r²SCAN's energies, in the same gap, has (+1/0) at 0.56 eV; (0/−1) at 0.78 eV.", "At a charge of +1, it has 2 As at 2.65 Å and 2 Zn at 2.65 to 2.70 Å, where As had 2 Zn at 2.45 to 2.49 Å and 2 As at 2.45 Å. At a charge of 0, with one unpaired electron and 63% of the atoms' spin on two As and one Te, it has 2 Zn at 2.64 to 2.69 Å and 2 As at 2.72 Å, where As had 2 Zn at 2.45 to 2.49 Å and 2 As at 2.45 Å. At a charge of −1, it has 2 Zn at 2.62 to 2.69 Å and 2 As at 2.76 Å, where As had 2 Zn at 2.45 to 2.49 Å and 2 As at 2.45 Å, and lies 0.4 Å off the site.", "The charge 0 is stable by only 0.09 eV, which is within this method's error, so it may not be stable at all. The level (0/−1) lies so near the conduction-band bottom that the charge −1 may not be stable.", "The remaining notes are on the crystal's structure and ground state.", "At its size, the gap in r²SCAN is typically 20 to 40% too narrow, by our tests, and can be under half the real one."]}, "run_times": {"this_property": ["Our DFT code, r²SCAN single point (24 atoms, 3×3×3 k-mesh): 22 s on 4 vCPUs (AMD EPYC).", "Our DFT code, HSE06 single point with band energies (24 atoms, 30 k-points, bands at 2 k-points): 3.9 min on 32 vCPUs (AMD EPYC).", "Our DFT code, r²SCAN single point with band energies (24 atoms, 36 k-points, bands at 4 k-points): 10 s on 16 vCPUs (AMD EPYC).", "Our DFT code, r²SCAN DFPT permittivity and Born charges with their ground state (24 atoms, 18 k-points): 9.9 min on 16 vCPUs (AMD EPYC).", "Our DFT code, r²SCAN DFPT Γ-point phonons with their ground state (24 atoms, 18 k-points): 60 min on 16 vCPUs (AMD EPYC).", "pydefect, finite-size charge corrections, 12 runs: 2 to 3 s each on 4 vCPUs (AMD EPYC), summing to 25 s.", "Its runs, timed or not, include those on the perfect crystal, and the semilocal search for the defect's structures."]}}